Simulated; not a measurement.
{"formula": "BaTiOF4", "space_group": "Pbcm", "property": "dielectric response", "method": {"name": "r²SCAN perturbation theory, at 0 K", "program": "dft", "known_error": "In our tests against measurements, in r²SCAN, electronic permittivities under 5, in transition metals' compounds, were typically 10% off (4 crystals), and static ones under 20 were 4% off (85, mostly measured at room temperature)."}, "notes": ["The indices and the reflectance, at normal incidence, hold well below the gap and above the vibrations, and the polarisability is by Clausius and Mossotti's relation. A single permittivity is a mean over directions, and the single index and the reflectance follow from the mean electronic permittivity. The principal indices are listed lowest first, and the birefringence is their spread.", "Tensors have x along a and y in the plane of a and b, and a Born tensor is that of the atom at its site's listed position, with a row for each direction of the field. An element's sites are numbered in the structure's order.", "The listed frequencies are harmonic, at Γ and transverse, with each degenerate set given once. Stability away from Γ wasn't calculated.", "The remaining notes are on the crystal's structure and ground state.", "In a wide-gap oxide of Ti, V, Nb, Ta, Mo or W, the gap in r²SCAN is typically 0 to 15% below the measured edge of absorption, by our tests."], "structure": {"cell": {"a": 5.152, "b": 13.741, "c": 5.532}, "sites": [["Ba", "4d", 0.2415, 0.0932, 0.25], ["Ti", "4d", 0.186, 0.8232, 0.25], ["O", "4c", 0.9533, 0.25, 0], ["F", "4d", 0.1023, 0.4134, 0.25], ["F", "4d", 0.4905, 0.2647, 0.25], ["F", "8e", 0.3188, 0.5816, 0.5126]], "relaxed_in": "r²SCAN", "starting_structure": "a measured one from the Crystallography Open Database"}, "values": {"static_permittivity": 15.6, "electronic_permittivity": 3.01, "ionic_permittivity": 12.6, "refractive_index": 1.74, "principal_refractive_indices": [1.645, 1.711, 1.846], "birefringence": 0.2, "reflectance_below_the_gap": 0.072, "electronic_polarisability_Å3_per_formula_unit": 9.39, "static_permittivity_tensor": [[10.5, 0, 0], [0, 12.5, 0], [0, 0, 23.7]], "electronic_permittivity_tensor": [[2.71, 0, 0], [0, 2.93, 0], [0, 0, 3.41]], "born_charges_e": [{"site": "Ba", "mean": 2.79, "tensor": [[2.8, 0.02, 0], [0.01, 2.94, 0], [0, 0, 2.63]]}, {"site": "Ti", "mean": 4.95, "tensor": [[3.86, -0.05, 0], [0.37, 4.56, 0], [0, 0, 6.43]]}, {"site": "O", "mean": -2.5, "tensor": [[-1.28, 0, 0], [0, -1.95, -1.15], [0, -2.0, -4.27]]}, {"site": "F1", "mean": -1.32, "tensor": [[-1.34, -0.46, 0], [-0.53, -1.39, 0], [0, 0, -1.22]]}, {"site": "F2", "mean": -1.17, "tensor": [[-1.78, -0.63, 0], [-0.52, -0.99, 0], [0, 0, -0.74]]}, {"site": "F3", "mean": -1.38, "tensor": [[-1.13, 0.21, 0.35], [0.29, -1.59, -0.4], [0.43, -0.37, -1.42]]}], "infrared_active_frequencies_cm-1": [67, 74, 88, 102, 108, 115, 137, 152, 153, 182, 186, 189, 222, 248, 252, 279, 280, 293, 325, 360, 381, 391, 424, 426, 466, 512, 512, 549, 576, 585, 819], "permittivity_that_each_adds": [0.06, 2.85, 0.06, 1.7, 1.14, 0.13, 1.01, 0.25, 0.26, 0.02, 0.02, 0.18, 0.01, 0.04, 0.8, 0.1, 1.63, 0.03, 0.37, 0.02, 0.21, 0.0, 0.03, 0.09, 0.24, 0.17, 0.78, 0.07, 0.0, 0.2, 0.07], "other_optical_frequencies_cm-1": [44, 52, 59, 65, 74, 79, 83, 95, 101, 107, 107, 111, 111, 134, 136, 150, 158, 174, 184, 184, 187, 204, 209, 229, 245, 257, 261, 279, 288, 299, 299, 323, 324, 333, 344, 374, 391, 392, 402, 403, 411, 509, 513, 516, 518, 520, 574, 584, 599, 858], "highest_polar_longitudinal_frequency_cm-1": 860}, "ground_state": {"method": "r²SCAN", "program": "dft", "energy_above_hull_meV_per_atom": 0, "magnetic_order": "none"}, "notes_on_the_results": {"notes": ["Of the 12.6 that the ions add to the mean permittivity, 2.85 comes from the vibration at 74 cm⁻¹ (kinetic energy 57% F and 33% Ba), 1.70 from that at 102 cm⁻¹ (47% Ba, 32% F and 12% Ti) and 1.63 from that at 280 cm⁻¹ (51% F, 36% Ti and 13% O). The polar vibrations' mean frequency, weighted by what each adds and taken over inverse squares, is 116 cm⁻¹.", "The lowest optical vibration's kinetic energy is 51% Ba, 25% F and 19% Ti, and the highest one's 84% O and 11% Ti.", "The structure's symmetry forbids piezoelectricity."]}, "run_times": {"this_property": ["r²SCAN DFPT Γ-point phonons, permittivity and Born charges with their ground state (28 atoms, 24 k-points, further k-points of its own for the field's response): 90 s on 16 vCPUs (AMD EPYC)."]}}